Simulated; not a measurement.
{"material": "amorphous Ta₀.₆Sc₀.₄O₂.₁ on 4H-SiC", "family": "amorphous insulators on GaN and silicon carbide", "design": {"channel": "4H-SiC", "host": "Ta", "guest": "Sc", "share": 0.4, "nitrogen": 0}, "what": "one periodic stack of amorphous Ta₀.₆Sc₀.₄O₂.₁ and 4H-SiC(0001), with two interfaces", "formula": "Sc12Ta18C120H24O75Si120", "method": "Quenched from the melt with the learned potential PET-MAD, and partly relaxed in r²SCAN with the channel's inner planes held. The barriers use this stack's line-up, HSE06 edges for the channel, and dielectric-dependent PBE0 edges for the vibrating glass. The channel is two mirrored halves, whose backs are capped with hydrogen and face each other across a gap.", "check_against_measurements": {"summary": "Barriers for holes were compared with 18 photoemission values from three groups, mostly of simple oxides on GaN. A change of insulator within one group's values was 0.63 eV off, against 1.03 eV for predicting no change, but among the metal oxides alone it was hardly better than predicting no change. Barriers for electrons failed the same check (1.6 eV off, no better than no change), and oxynitrides, the interface's own dipole and the other properties are unchecked.", "properties": {"barrier for holes": {"bar": "missed, with an error in a change of 0.63 eV, where 0.5 was allowed and predicting no change gives 1.03", "least_change_taken_as_resolved": "0.65 eV"}}, "failed": {"barrier for electrons": "an error in a change of 1.63 eV, against a bar of 0.50 and 1.60 for predicting no change"}}, "known_limit": "Against 12 measured cases on GaN and SiC, ten of this method's conduction edges were within about 0.8 eV, as often high as low. MgO's was about 3 eV too low, and that of an oxide of Al and Ti 1.5 eV too high. So a change in the barrier for electrons between insulators was no better than predicting none.", "caveats": ["By our own rule, a cell is partly crystallised if its cations' strongest Bragg peak is over half a perfect crystal's. Glassy ones have 0.15 to 0.4 of it, and some lie between.", "The hybrid's gaps of these glasses can miss those of real films by about 2 eV either way. Silica's is 9.9 eV against a measured 8.9 (Afanas'ev and Stesmans, 2000), and MgO's barriers on GaN are 2.3 eV for holes and 0.1 for electrons, against a measured 1.2 and 2.8 (Supardan and colleagues, 2019)."], "quench_ps": 13.8, "partly_crystallised": false, "strongest_bragg_peak_of_the_cations": 0.307, "barriers_ev": {"electrons": 1.077, "holes": 1.672}, "r2scan_gap_at_one_k_point_ev": 2.906, "largest_force_left_ev_angstrom": 0.062, "structure_from_learned_potential": {"lattice_angstrom": [[9.228, 5.328, 0.0], [-9.228, 5.328, 0.0], [0.0, 0.0, 43.682]], "sites_fractional": [["Si", 0.9998, 0.5066, 0.627], ["Si", 0.1671, 0.8374, 0.628], ["Si", 0.0014, 0.004, 0.6275], ["Si", 0.1701, 0.3398, 0.6289], ["Si", 0.3384, 0.6717, 0.6288], ["Si", 0.3341, 0.1683, 0.6274], ["Si", 0.5043, 0.5032, 0.6284], ["Si", 0.667, 0.8425, 0.6269], ["Si", 0.4998, 0.0014, 0.6278], ["Si", 0.6716, 0.3403, 0.6282], ["Si", 0.8377, 0.6758, 0.6248], ["Si", 0.8367, 0.1761, 0.6279], ["C", 0.1698, 0.671, 0.6143], ["C", 0.3339, 0.0019, 0.6133], ["C", 0.1683, 0.172, 0.6137], ["C", 0.3371, 0.5041, 0.6142], ["C", 0.4999, 0.8368, 0.6125], ["C", 0.5026, 0.3362, 0.614], ["C", 0.6675, 0.6727, 0.6135], ["C", 0.8358, 0.0074, 0.6134], ["C", 0.6676, 0.1708, 0.6141], ["C", 0.8344, 0.5057, 0.6122], ["C", 0.0044, 0.8404, 0.6119], ["C", 0.0036, 0.3405, 0.6135], ["Si", 0.1674, 0.6675, 0.5702], ["Si", 0.3332, 0.9999, 0.5699], ["Si", 0.1669, 0.1677, 0.5701], ["Si", 0.3339, 0.5006, 0.5704], ["Si", 0.4996, 0.8336, 0.5696], ["Si", 0.5004, 0.3338, 0.5701], ["Si", 0.6662, 0.6675, 0.5698], ["Si", 0.8338, 0.0015, 0.5699], ["Si", 0.6666, 0.1672, 0.5702], ["Si", 0.8333, 0.5005, 0.5693], ["Si", 0.0012, 0.8349, 0.5693], ["Si", 0.0008, 0.3345, 0.57], ["C", 0.1667, 0.5, 0.5554], ["C", 0.3333, 0.8333, 0.5554], ["C", 0.1667, 1.0, 0.5554], ["C", 0.3333, 0.3333, 0.5554], ["C", 0.5, 0.6667, 0.5554], ["C", 0.5, 0.1667, 0.5554], ["C", 0.6667, 0.5, 0.5554], ["C", 0.8333, 0.8333, 0.5554], ["C", 0.6667, 1.0, 0.5554], ["C", 0.8333, 0.3333, 0.5554], ["C", 0.0, 0.6667, 0.5554], ["C", 0.0, 0.1667, 0.5554], ["Si", 0.1667, 0.5, 0.5121], ["Si", 0.3333, 0.8333, 0.5121], ["Si", 0.1667, 1.0, 0.5121], ["Si", 0.3333, 0.3333, 0.5121], ["Si", 0.5, 0.6667, 0.5121], ["Si", 0.5, 0.1667, 0.5121], ["Si", 0.6667, 0.5, 0.5121], ["Si", 0.8333, 0.8333, 0.5121], ["Si", 0.6667, 1.0, 0.5121], ["Si", 0.8333, 0.3333, 0.5121], ["Si", 0.0, 0.6667, 0.5121], ["Si", 0.0, 0.1667, 0.5121], ["C", 0.1667, 0.6667, 0.4976], ["C", 0.3333, 0.0, 0.4976], ["C", 0.1667, 0.1667, 0.4976], ["C", 0.3333, 0.5, 0.4976], ["C", 0.5, 0.8333, 0.4976], ["C", 0.5, 0.3333, 0.4976], ["C", 0.6667, 0.6667, 0.4976], ["C", 0.8333, 0.0, 0.4976], ["C", 0.6667, 0.1667, 0.4976], ["C", 0.8333, 0.5, 0.4976], ["C", 0.0, 0.8333, 0.4976], ["C", 0.0, 0.3333, 0.4976], ["Si", 0.1667, 0.6667, 0.4544], ["Si", 0.3333, 0.0, 0.4544], ["Si", 0.1667, 0.1667, 0.4544], ["Si", 0.3333, 0.5, 0.4544], ["Si", 0.5, 0.8333, 0.4544], ["Si", 0.5, 0.3333, 0.4544], ["Si", 0.6667, 0.6667, 0.4544], ["Si", 0.8333, 0.0, 0.4544], ["Si", 0.6667, 0.1667, 0.4544], ["Si", 0.8333, 0.5, 0.4544], ["Si", 0.0, 0.8333, 0.4544], ["Si", 0.0, 0.3333, 0.4544], ["C", 1.0, 0.5, 0.4401], ["C", 0.1667, 0.8333, 0.4401], ["C", 0.0, 0.0, 0.4401], ["C", 0.1667, 0.3333, 0.4401], ["C", 0.3333, 0.6667, 0.4401], ["C", 0.3333, 0.1667, 0.4401], ["C", 0.5, 0.5, 0.4401], ["C", 0.6667, 0.8333, 0.4401], ["C", 0.5, 1.0, 0.4401], ["C", 0.6667, 0.3333, 0.4401], ["C", 0.8333, 0.6667, 0.4401], ["C", 0.8333, 0.1667, 0.4401], ["Si", 1.0, 0.5, 0.3968], ["Si", 0.1667, 0.8333, 0.3968], ["Si", 0.0, 0.0, 0.3968], ["Si", 0.1667, 0.3333, 0.3968], ["Si", 0.3333, 0.6667, 0.3968], ["Si", 0.3333, 0.1667, 0.3968], ["Si", 0.5, 0.5, 0.3968], ["Si", 0.6667, 0.8333, 0.3968], ["Si", 0.5, 1.0, 0.3968], ["Si", 0.6667, 0.3333, 0.3968], ["Si", 0.8333, 0.6667, 0.3968], ["Si", 0.8333, 0.1667, 0.3968], ["C", 0.1667, 0.6667, 0.3824], ["C", 0.3333, 0.0, 0.3824], ["C", 0.1667, 0.1667, 0.3824], ["C", 0.3333, 0.5, 0.3824], ["C", 0.5, 0.8333, 0.3824], ["C", 0.5, 0.3333, 0.3824], ["C", 0.6667, 0.6667, 0.3824], ["C", 0.8333, 0.0, 0.3824], ["C", 0.6667, 0.1667, 0.3824], ["C", 0.8333, 0.5, 0.3824], ["C", 0.0, 0.8333, 0.3824], ["C", 0.0, 0.3333, 0.3824], ["H", 0.1667, 0.6667, 0.3579], ["H", 0.3333, 0.0, 0.3579], ["H", 0.1667, 0.1667, 0.3579], ["H", 0.3333, 0.5, 0.3579], ["H", 0.5, 0.8333, 0.3579], ["H", 0.5, 0.3333, 0.3579], ["H", 0.6667, 0.6667, 0.3579], ["H", 0.8333, 0.0, 0.3579], ["H", 0.6667, 0.1667, 0.3579], ["H", 0.8333, 0.5, 0.3579], ["H", 0.0, 0.8333, 0.3579], ["H", 0.0, 0.3333, 0.3579], ["Si", 0.9972, 0.5027, 0.0006], ["Si", 0.1702, 0.8385, 0.0003], ["Si", 0.9966, 0.9987, 0.9989], ["Si", 0.1666, 0.3433, 0.999], ["Si", 0.334, 0.6704, 0.0006], ["Si", 0.3346, 0.1702, 0.9989], ["Si", 0.499, 0.5016, 0.9992], ["Si", 0.6691, 0.837, 0.9994], ["Si", 0.5022, 0.0045, 0.0003], ["Si", 0.6648, 0.3356, 0.0005], ["Si", 0.8331, 0.667, 0.0008], ["Si", 0.8317, 0.17, 0.0007], ["C", 0.1659, 0.669, 0.0143], ["C", 0.3354, 0.0047, 0.0145], ["C", 0.1655, 0.1702, 0.0116], ["C", 0.3345, 0.504, 0.0146], ["C", 0.5022, 0.8371, 0.0139], ["C", 0.4987, 0.3351, 0.0143], ["C", 0.667, 0.6694, 0.0138], ["C", 0.8337, 0.0031, 0.0141], ["C", 0.6661, 0.1699, 0.015], ["C", 0.8314, 0.5009, 0.0148], ["C", 0.0009, 0.8349, 0.0141], ["C", 0.9985, 0.3363, 0.0144], ["Si", 0.1665, 0.667, 0.0577], ["Si", 0.3339, 0.0011, 0.0576], ["Si", 0.1665, 0.1674, 0.0566], ["Si", 0.3336, 0.5005, 0.0575], ["Si", 0.5006, 0.8339, 0.0575], ["Si", 0.4995, 0.3333, 0.0575], ["Si", 0.6665, 0.6671, 0.0574], ["Si", 0.8334, 0.0004, 0.0575], ["Si", 0.6663, 0.1672, 0.0579], ["Si", 0.8329, 0.4999, 0.058], ["Si", 0.0002, 0.8337, 0.0576], ["Si", 0.9999, 0.3339, 0.0576], ["C", 0.1667, 0.5, 0.0719], ["C", 0.3333, 0.8333, 0.0719], ["C", 0.1667, 1.0, 0.0719], ["C", 0.3333, 0.3333, 0.0719], ["C", 0.5, 0.6667, 0.0719], ["C", 0.5, 0.1667, 0.0719], ["C", 0.6667, 0.5, 0.0719], ["C", 0.8333, 0.8333, 0.0719], ["C", 0.6667, 1.0, 0.0719], ["C", 0.8333, 0.3333, 0.0719], ["C", 0.0, 0.6667, 0.0719], ["C", 0.0, 0.1667, 0.0719], ["Si", 0.1667, 0.5, 0.1153], ["Si", 0.3333, 0.8333, 0.1153], ["Si", 0.1667, 1.0, 0.1153], ["Si", 0.3333, 0.3333, 0.1153], ["Si", 0.5, 0.6667, 0.1153], ["Si", 0.5, 0.1667, 0.1153], ["Si", 0.6667, 0.5, 0.1153], ["Si", 0.8333, 0.8333, 0.1153], ["Si", 0.6667, 1.0, 0.1153], ["Si", 0.8333, 0.3333, 0.1153], ["Si", 0.0, 0.6667, 0.1153], ["Si", 0.0, 0.1667, 0.1153], ["C", 0.1667, 0.6667, 0.1297], ["C", 0.3333, 0.0, 0.1297], ["C", 0.1667, 0.1667, 0.1297], ["C", 0.3333, 0.5, 0.1297], ["C", 0.5, 0.8333, 0.1297], ["C", 0.5, 0.3333, 0.1297], ["C", 0.6667, 0.6667, 0.1297], ["C", 0.8333, 0.0, 0.1297], ["C", 0.6667, 0.1667, 0.1297], ["C", 0.8333, 0.5, 0.1297], ["C", 0.0, 0.8333, 0.1297], ["C", 0.0, 0.3333, 0.1297], ["Si", 0.1667, 0.6667, 0.1729], ["Si", 0.3333, 0.0, 0.1729], ["Si", 0.1667, 0.1667, 0.1729], ["Si", 0.3333, 0.5, 0.1729], ["Si", 0.5, 0.8333, 0.1729], ["Si", 0.5, 0.3333, 0.1729], ["Si", 0.6667, 0.6667, 0.1729], ["Si", 0.8333, 0.0, 0.1729], ["Si", 0.6667, 0.1667, 0.1729], ["Si", 0.8333, 0.5, 0.1729], ["Si", 0.0, 0.8333, 0.1729], ["Si", 0.0, 0.3333, 0.1729], ["C", 1.0, 0.5, 0.1872], ["C", 0.1667, 0.8333, 0.1872], ["C", 0.0, 0.0, 0.1872], ["C", 0.1667, 0.3333, 0.1872], ["C", 0.3333, 0.6667, 0.1872], ["C", 0.3333, 0.1667, 0.1872], ["C", 0.5, 0.5, 0.1872], ["C", 0.6667, 0.8333, 0.1872], ["C", 0.5, 1.0, 0.1872], ["C", 0.6667, 0.3333, 0.1872], ["C", 0.8333, 0.6667, 0.1872], ["C", 0.8333, 0.1667, 0.1872], ["Si", 1.0, 0.5, 0.2306], ["Si", 0.1667, 0.8333, 0.2306], ["Si", 0.0, 0.0, 0.2306], ["Si", 0.1667, 0.3333, 0.2306], ["Si", 0.3333, 0.6667, 0.2306], ["Si", 0.3333, 0.1667, 0.2306], ["Si", 0.5, 0.5, 0.2306], ["Si", 0.6667, 0.8333, 0.2306], ["Si", 0.5, 1.0, 0.2306], ["Si", 0.6667, 0.3333, 0.2306], ["Si", 0.8333, 0.6667, 0.2306], ["Si", 0.8333, 0.1667, 0.2306], ["C", 0.1667, 0.6667, 0.245], ["C", 0.3333, 0.0, 0.245], ["C", 0.1667, 0.1667, 0.245], ["C", 0.3333, 0.5, 0.245], ["C", 0.5, 0.8333, 0.245], ["C", 0.5, 0.3333, 0.245], ["C", 0.6667, 0.6667, 0.245], ["C", 0.8333, 0.0, 0.245], ["C", 0.6667, 0.1667, 0.245], ["C", 0.8333, 0.5, 0.245], ["C", 0.0, 0.8333, 0.245], ["C", 0.0, 0.3333, 0.245], ["H", 0.1667, 0.6667, 0.2695], ["H", 0.3333, 0.0, 0.2695], ["H", 0.1667, 0.1667, 0.2695], ["H", 0.3333, 0.5, 0.2695], ["H", 0.5, 0.8333, 0.2695], ["H", 0.5, 0.3333, 0.2695], ["H", 0.6667, 0.6667, 0.2695], ["H", 0.8333, 0.0, 0.2695], ["H", 0.6667, 0.1667, 0.2695], ["H", 0.8333, 0.5, 0.2695], ["H", 0.0, 0.8333, 0.2695], ["H", 0.0, 0.3333, 0.2695], ["O", 0.495, 0.4914, 0.9624], ["Ta", 0.506, 0.8656, 0.698], ["O", 0.1965, 0.0878, 0.7954], ["O", 0.9724, 0.9711, 0.9619], ["O", 0.1732, 0.3458, 0.6669], ["O", 0.6288, 0.9431, 0.8471], ["O", 0.9257, 0.9119, 0.7693], ["Sc", 0.7654, 0.2092, 0.8195], ["O", 0.4935, 0.9838, 0.6652], ["O", 0.5045, 0.1695, 0.9149], ["O", 0.689, 0.3108, 0.7212], ["O", 0.1435, 0.585, 0.8532], ["O", 0.7843, 0.6235, 0.7131], ["O", 0.6876, 0.5054, 0.9089], ["Ta", 0.9777, 0.681, 0.6943], ["O", 0.8998, 0.9974, 0.9017], ["O", 0.6231, 0.0094, 0.7253], ["Ta", 0.5279, 0.0129, 0.8702], ["Ta", 0.5991, 0.5928, 0.8743], ["O", 0.9713, 0.5327, 0.7186], ["O", 0.1638, 0.3774, 0.9627], ["O", 0.9156, 0.7479, 0.91], ["Sc", 0.1752, 0.7925, 0.8769], ["O", 0.9981, 0.0015, 0.6649], ["O", 0.8532, 0.9804, 0.7184], ["Sc", 0.8448, 0.9828, 0.8572], ["O", 0.3427, 0.1675, 0.9605], ["O", 0.9992, 0.9904, 0.8307], ["O", 0.3504, 0.9116, 0.8517], ["O", 0.0654, 0.6244, 0.9122], ["O", 0.8502, 0.6948, 0.6621], ["O", 0.6535, 0.0297, 0.9082], ["O", 0.1604, 0.8361, 0.773], ["O", 0.9959, 0.186, 0.7766], ["O", 0.5856, 0.5826, 0.7891], ["Sc", 0.3498, 0.5096, 0.6939], ["O", 0.9226, 0.2543, 0.7216], ["O", 0.6439, 0.7405, 0.9082], ["O", 0.921, 0.1775, 0.8348], ["O", 0.4447, 0.9596, 0.7792], ["Sc", 0.5813, 0.7593, 0.8156], ["O", 0.6171, 0.1885, 0.8517], ["O", 0.7309, 0.762, 0.8477], ["O", 0.3837, 0.0877, 0.7244], ["Ta", 0.1107, 0.1938, 0.8125], ["Ta", 0.3198, 0.9994, 0.9333], ["O", 0.4267, 0.4363, 0.8941], ["Ta", 0.8715, 0.5601, 0.9285], ["Ta", 0.0396, 0.8885, 0.7961], ["O", 0.8879, 0.6515, 0.7953], ["Sc", 0.6057, 0.4325, 0.7016], ["O", 0.8201, 0.359, 0.9145], ["O", 0.8539, 0.4248, 0.8215], ["O", 0.5091, 0.0126, 0.9622], ["O", 0.51, 0.4978, 0.6664], ["Ta", 0.2291, 0.0374, 0.7001], ["O", 0.3322, 0.6772, 0.9633], ["O", 0.3334, 0.8, 0.7223], ["Sc", 0.258, 0.4704, 0.8708], ["O", 0.8152, 0.1739, 0.9632], ["O", 0.6071, 0.3244, 0.7837], ["O", 0.9923, 0.51, 0.9627], ["O", 0.5506, 0.7208, 0.7122], ["O", 0.46, 0.4396, 0.7286], ["O", 0.9841, 0.5146, 0.6648], ["O", 0.6658, 0.3359, 0.9625], ["O", 0.6403, 0.4802, 0.8452], ["O", 0.1542, 0.8345, 0.666], ["O", 0.3285, 0.6171, 0.9092], ["O", 0.3303, 0.1539, 0.6647], ["Sc", 0.4946, 0.7917, 0.9307], ["O", 0.4191, 0.692, 0.7813], ["O", 0.1956, 0.9709, 0.9027], ["O", 0.8516, 0.2016, 0.6656], ["O", 0.457, 0.6129, 0.851], ["O", 0.2716, 0.3661, 0.7881], ["Ta", 0.8513, 0.3461, 0.698], ["O", 0.3544, 0.6748, 0.6666], ["Ta", 0.304, 0.7842, 0.7656], ["Ta", 0.3908, 0.5085, 0.7627], ["O", 0.0663, 0.8513, 0.7164], ["O", 0.7081, 0.9177, 0.7878], ["O", 0.065, 0.7751, 0.837], ["O", 0.664, 0.8582, 0.6643], ["O", 0.7437, 0.1701, 0.7744], ["Ta", 0.6954, 0.4979, 0.804], ["O", 0.2091, 0.2991, 0.8463], ["O", 0.1494, 0.603, 0.7877], ["O", 0.267, 0.5178, 0.7338], ["O", 0.6754, 0.8402, 0.9614], ["Ta", 0.8234, 0.0489, 0.7586], ["O", 0.1899, 0.8601, 0.963], ["O", 0.096, 0.3751, 0.9034], ["O", 0.1694, 0.158, 0.7149], ["Sc", 0.7608, 0.7956, 0.6966], ["Ta", 0.8394, 0.855, 0.9295], ["Ta", 0.1562, 0.5107, 0.9325], ["O", 0.3782, 0.881, 0.9093], ["Sc", 0.5628, 0.1485, 0.7546], ["O", 0.6901, 0.3545, 0.6657], ["Ta", 0.0371, 0.596, 0.8201], ["Sc", 0.0051, 0.1582, 0.6933], ["O", 0.8341, 0.6592, 0.9631], ["Ta", 0.6904, 0.1892, 0.9338], ["Sc", 0.4939, 0.3651, 0.9295]]}, "structure_after_r2scan": {"lattice_angstrom": [[9.228, 5.328, 0.0], [-9.228, 5.328, 0.0], [0.0, 0.0, 43.682]], "sites_fractional": [["Si", 0.9986, 0.5021, 0.6271], ["Si", 0.1659, 0.8329, 0.6277], ["Si", 0.0027, 0.0005, 0.627], ["Si", 0.1687, 0.3349, 0.6292], ["Si", 0.3372, 0.6666, 0.6282], ["Si", 0.3339, 0.1646, 0.6277], ["Si", 0.5032, 0.4989, 0.6285], ["Si", 0.6663, 0.8377, 0.6268], ["Si", 0.4989, 0.997, 0.6275], ["Si", 0.6705, 0.3353, 0.6277], ["Si", 0.8368, 0.6723, 0.6248], ["Si", 0.8358, 0.1711, 0.6277], ["C", 0.1687, 0.6669, 0.6142], ["C", 0.3334, 0.9987, 0.6134], ["C", 0.169, 0.1691, 0.6136], ["C", 0.3359, 0.4995, 0.6141], ["C", 0.4995, 0.8331, 0.6123], ["C", 0.5018, 0.3325, 0.614], ["C", 0.6666, 0.6687, 0.6134], ["C", 0.8355, 0.0033, 0.6136], ["C", 0.6669, 0.1665, 0.6139], ["C", 0.8337, 0.5024, 0.6122], ["C", 0.0035, 0.8362, 0.6117], ["C", 0.0026, 0.3365, 0.6137], ["Si", 0.1672, 0.6667, 0.5702], ["Si", 0.333, 0.9994, 0.57], ["Si", 0.1672, 0.1674, 0.5702], ["Si", 0.3336, 0.4995, 0.5704], ["Si", 0.4996, 0.833, 0.5696], ["Si", 0.5002, 0.3331, 0.5702], ["Si", 0.666, 0.6667, 0.5699], ["Si", 0.8337, 0.0008, 0.57], ["Si", 0.6665, 0.1663, 0.5702], ["Si", 0.8332, 0.5001, 0.5694], ["Si", 0.0011, 0.8342, 0.5692], ["Si", 0.0008, 0.3339, 0.5701], ["C", 0.1667, 0.5, 0.5554], ["C", 0.3333, 0.8333, 0.5554], ["C", 0.1667, 1.0, 0.5554], ["C", 0.3333, 0.3333, 0.5554], ["C", 0.5, 0.6667, 0.5554], ["C", 0.5, 0.1667, 0.5554], ["C", 0.6667, 0.5, 0.5554], ["C", 0.8333, 0.8333, 0.5554], ["C", 0.6667, 1.0, 0.5554], ["C", 0.8333, 0.3333, 0.5554], ["C", 0.0, 0.6667, 0.5554], ["C", 0.0, 0.1667, 0.5554], ["Si", 0.1667, 0.5, 0.5121], ["Si", 0.3333, 0.8333, 0.5121], ["Si", 0.1667, 1.0, 0.5121], ["Si", 0.3333, 0.3333, 0.5121], ["Si", 0.5, 0.6667, 0.5121], ["Si", 0.5, 0.1667, 0.5121], ["Si", 0.6667, 0.5, 0.5121], ["Si", 0.8333, 0.8333, 0.5121], ["Si", 0.6667, 1.0, 0.5121], ["Si", 0.8333, 0.3333, 0.5121], ["Si", 0.0, 0.6667, 0.5121], ["Si", 0.0, 0.1667, 0.5121], ["C", 0.1667, 0.6667, 0.4976], ["C", 0.3333, 0.0, 0.4976], ["C", 0.1667, 0.1667, 0.4976], ["C", 0.3333, 0.5, 0.4976], ["C", 0.5, 0.8333, 0.4976], ["C", 0.5, 0.3333, 0.4976], ["C", 0.6667, 0.6667, 0.4976], ["C", 0.8333, 0.0, 0.4976], ["C", 0.6667, 0.1667, 0.4976], ["C", 0.8333, 0.5, 0.4976], ["C", 0.0, 0.8333, 0.4976], ["C", 0.0, 0.3333, 0.4976], ["Si", 0.1667, 0.6667, 0.4544], ["Si", 0.3333, 0.0, 0.4544], ["Si", 0.1667, 0.1667, 0.4544], ["Si", 0.3333, 0.5, 0.4544], ["Si", 0.5, 0.8333, 0.4544], ["Si", 0.5, 0.3333, 0.4544], ["Si", 0.6667, 0.6667, 0.4544], ["Si", 0.8333, 0.0, 0.4544], ["Si", 0.6667, 0.1667, 0.4544], ["Si", 0.8333, 0.5, 0.4544], ["Si", 0.0, 0.8333, 0.4544], ["Si", 0.0, 0.3333, 0.4544], ["C", 1.0, 0.5, 0.4401], ["C", 0.1667, 0.8333, 0.4401], ["C", 0.0, 0.0, 0.4401], ["C", 0.1667, 0.3333, 0.4401], ["C", 0.3333, 0.6667, 0.4401], ["C", 0.3333, 0.1667, 0.4401], ["C", 0.5, 0.5, 0.4401], ["C", 0.6667, 0.8333, 0.4401], ["C", 0.5, 1.0, 0.4401], ["C", 0.6667, 0.3333, 0.4401], ["C", 0.8333, 0.6667, 0.4401], ["C", 0.8333, 0.1667, 0.4401], ["Si", 1.0, 0.5, 0.3968], ["Si", 0.1667, 0.8333, 0.3968], ["Si", 0.0, 0.0, 0.3968], ["Si", 0.1667, 0.3333, 0.3968], ["Si", 0.3333, 0.6667, 0.3968], ["Si", 0.3333, 0.1667, 0.3968], ["Si", 0.5, 0.5, 0.3968], ["Si", 0.6667, 0.8333, 0.3968], ["Si", 0.5, 1.0, 0.3968], ["Si", 0.6667, 0.3333, 0.3968], ["Si", 0.8333, 0.6667, 0.3968], ["Si", 0.8333, 0.1667, 0.3968], ["C", 0.1667, 0.6667, 0.3824], ["C", 0.3333, 0.0, 0.3824], ["C", 0.1667, 0.1667, 0.3824], ["C", 0.3333, 0.5, 0.3824], ["C", 0.5, 0.8333, 0.3824], ["C", 0.5, 0.3333, 0.3824], ["C", 0.6667, 0.6667, 0.3824], ["C", 0.8333, 0.0, 0.3824], ["C", 0.6667, 0.1667, 0.3824], ["C", 0.8333, 0.5, 0.3824], ["C", 0.0, 0.8333, 0.3824], ["C", 0.0, 0.3333, 0.3824], ["H", 0.1667, 0.6667, 0.3579], ["H", 0.3333, 0.0, 0.3579], ["H", 0.1667, 0.1667, 0.3579], ["H", 0.3333, 0.5, 0.3579], ["H", 0.5, 0.8333, 0.3579], ["H", 0.5, 0.3333, 0.3579], ["H", 0.6667, 0.6667, 0.3579], ["H", 0.8333, 0.0, 0.3579], ["H", 0.6667, 0.1667, 0.3579], ["H", 0.8333, 0.5, 0.3579], ["H", 0.0, 0.8333, 0.3579], ["H", 0.0, 0.3333, 0.3579], ["Si", 0.9957, 0.4978, 0.0008], ["Si", 0.1683, 0.8334, 0.0003], ["Si", 0.9937, 0.993, 0.9985], ["Si", 0.1645, 0.337, 0.9994], ["Si", 0.3309, 0.6645, 0.0005], ["Si", 0.3314, 0.1638, 0.9987], ["Si", 0.4967, 0.4969, 0.9992], ["Si", 0.6665, 0.8315, 0.9993], ["Si", 0.5004, 0.0004, 0.0004], ["Si", 0.6647, 0.3323, 0.0002], ["Si", 0.8312, 0.6624, 0.0008], ["Si", 0.8296, 0.1651, 0.0005], ["C", 0.1643, 0.6649, 0.0143], ["C", 0.3333, 1.0, 0.0145], ["C", 0.1632, 0.1649, 0.0115], ["C", 0.3325, 0.4993, 0.0146], ["C", 0.4997, 0.8324, 0.0136], ["C", 0.4972, 0.3304, 0.0138], ["C", 0.6652, 0.6649, 0.0138], ["C", 0.8316, 0.9987, 0.0138], ["C", 0.6649, 0.1665, 0.0149], ["C", 0.8305, 0.4974, 0.0149], ["C", 0.9994, 0.8308, 0.014], ["C", 0.9967, 0.3316, 0.0144], ["Si", 0.1661, 0.6663, 0.0576], ["Si", 0.3336, 0.0004, 0.0576], ["Si", 0.166, 0.1663, 0.0565], ["Si", 0.3333, 0.4998, 0.0575], ["Si", 0.5002, 0.8331, 0.0573], ["Si", 0.4993, 0.3324, 0.0572], ["Si", 0.6661, 0.6663, 0.0573], ["Si", 0.833, 0.9996, 0.0573], ["Si", 0.6661, 0.1668, 0.0578], ["Si", 0.8327, 0.4993, 0.0579], ["Si", 1.0, 0.8329, 0.0574], ["Si", 0.9994, 0.333, 0.0576], ["C", 0.1667, 0.5, 0.0719], ["C", 0.3333, 0.8333, 0.0719], ["C", 0.1667, 1.0, 0.0719], ["C", 0.3333, 0.3333, 0.0719], ["C", 0.5, 0.6667, 0.0719], ["C", 0.5, 0.1667, 0.0719], ["C", 0.6667, 0.5, 0.0719], ["C", 0.8333, 0.8333, 0.0719], ["C", 0.6667, 1.0, 0.0719], ["C", 0.8333, 0.3333, 0.0719], ["C", 0.0, 0.6667, 0.0719], ["C", 0.0, 0.1667, 0.0719], ["Si", 0.1667, 0.5, 0.1153], ["Si", 0.3333, 0.8333, 0.1153], ["Si", 0.1667, 1.0, 0.1153], ["Si", 0.3333, 0.3333, 0.1153], ["Si", 0.5, 0.6667, 0.1153], ["Si", 0.5, 0.1667, 0.1153], ["Si", 0.6667, 0.5, 0.1153], ["Si", 0.8333, 0.8333, 0.1153], ["Si", 0.6667, 1.0, 0.1153], ["Si", 0.8333, 0.3333, 0.1153], ["Si", 0.0, 0.6667, 0.1153], ["Si", 0.0, 0.1667, 0.1153], ["C", 0.1667, 0.6667, 0.1297], ["C", 0.3333, 0.0, 0.1297], ["C", 0.1667, 0.1667, 0.1297], ["C", 0.3333, 0.5, 0.1297], ["C", 0.5, 0.8333, 0.1297], ["C", 0.5, 0.3333, 0.1297], ["C", 0.6667, 0.6667, 0.1297], ["C", 0.8333, 0.0, 0.1297], ["C", 0.6667, 0.1667, 0.1297], ["C", 0.8333, 0.5, 0.1297], ["C", 0.0, 0.8333, 0.1297], ["C", 0.0, 0.3333, 0.1297], ["Si", 0.1667, 0.6667, 0.1729], ["Si", 0.3333, 0.0, 0.1729], ["Si", 0.1667, 0.1667, 0.1729], ["Si", 0.3333, 0.5, 0.1729], ["Si", 0.5, 0.8333, 0.1729], ["Si", 0.5, 0.3333, 0.1729], ["Si", 0.6667, 0.6667, 0.1729], ["Si", 0.8333, 0.0, 0.1729], ["Si", 0.6667, 0.1667, 0.1729], ["Si", 0.8333, 0.5, 0.1729], ["Si", 0.0, 0.8333, 0.1729], ["Si", 0.0, 0.3333, 0.1729], ["C", 1.0, 0.5, 0.1872], ["C", 0.1667, 0.8333, 0.1872], ["C", 0.0, 0.0, 0.1872], ["C", 0.1667, 0.3333, 0.1872], ["C", 0.3333, 0.6667, 0.1872], ["C", 0.3333, 0.1667, 0.1872], ["C", 0.5, 0.5, 0.1872], ["C", 0.6667, 0.8333, 0.1872], ["C", 0.5, 1.0, 0.1872], ["C", 0.6667, 0.3333, 0.1872], ["C", 0.8333, 0.6667, 0.1872], ["C", 0.8333, 0.1667, 0.1872], ["Si", 1.0, 0.5, 0.2306], ["Si", 0.1667, 0.8333, 0.2306], ["Si", 0.0, 0.0, 0.2306], ["Si", 0.1667, 0.3333, 0.2306], ["Si", 0.3333, 0.6667, 0.2306], ["Si", 0.3333, 0.1667, 0.2306], ["Si", 0.5, 0.5, 0.2306], ["Si", 0.6667, 0.8333, 0.2306], ["Si", 0.5, 1.0, 0.2306], ["Si", 0.6667, 0.3333, 0.2306], ["Si", 0.8333, 0.6667, 0.2306], ["Si", 0.8333, 0.1667, 0.2306], ["C", 0.1667, 0.6667, 0.245], ["C", 0.3333, 0.0, 0.245], ["C", 0.1667, 0.1667, 0.245], ["C", 0.3333, 0.5, 0.245], ["C", 0.5, 0.8333, 0.245], ["C", 0.5, 0.3333, 0.245], ["C", 0.6667, 0.6667, 0.245], ["C", 0.8333, 0.0, 0.245], ["C", 0.6667, 0.1667, 0.245], ["C", 0.8333, 0.5, 0.245], ["C", 0.0, 0.8333, 0.245], ["C", 0.0, 0.3333, 0.245], ["H", 0.1667, 0.6667, 0.2695], ["H", 0.3333, 0.0, 0.2695], ["H", 0.1667, 0.1667, 0.2695], ["H", 0.3333, 0.5, 0.2695], ["H", 0.5, 0.8333, 0.2695], ["H", 0.5, 0.3333, 0.2695], ["H", 0.6667, 0.6667, 0.2695], ["H", 0.8333, 0.0, 0.2695], ["H", 0.6667, 0.1667, 0.2695], ["H", 0.8333, 0.5, 0.2695], ["H", 0.0, 0.8333, 0.2695], ["H", 0.0, 0.3333, 0.2695], ["O", 0.4912, 0.4863, 0.9623], ["Ta", 0.4959, 0.8492, 0.6963], ["O", 0.1836, 0.0435, 0.7938], ["O", 0.967, 0.9595, 0.9616], ["O", 0.1704, 0.3377, 0.6673], ["O", 0.6258, 0.9127, 0.8459], ["O", 0.9113, 0.8654, 0.7679], ["Sc", 0.7508, 0.1659, 0.82], ["O", 0.4907, 0.9763, 0.6649], ["O", 0.4996, 0.157, 0.916], ["O", 0.6771, 0.2823, 0.721], ["O", 0.1275, 0.5444, 0.8532], ["O", 0.7684, 0.5907, 0.7112], ["O", 0.6779, 0.4852, 0.9094], ["Ta", 0.9686, 0.6638, 0.6943], ["O", 0.8933, 0.9718, 0.9015], ["O", 0.6171, 0.9846, 0.725], ["Ta", 0.5192, 0.9749, 0.8696], ["Ta", 0.589, 0.5611, 0.8751], ["O", 0.9644, 0.5161, 0.719], ["O", 0.1608, 0.3637, 0.9628], ["O", 0.9073, 0.7252, 0.9099], ["Sc", 0.1634, 0.7603, 0.8763], ["O", 0.0073, 0.9994, 0.6643], ["O", 0.8436, 0.9536, 0.7173], ["Sc", 0.8377, 0.9443, 0.8568], ["O", 0.3368, 0.155, 0.9604], ["O", 0.9861, 0.9469, 0.8293], ["O", 0.3419, 0.863, 0.8516], ["O", 0.0552, 0.6009, 0.9118], ["O", 0.8486, 0.6911, 0.6622], ["O", 0.6522, 0.0157, 0.9072], ["O", 0.1404, 0.7809, 0.7707], ["O", 0.9785, 0.138, 0.7758], ["O", 0.5656, 0.5359, 0.79], ["Sc", 0.3451, 0.5009, 0.6945], ["O", 0.9169, 0.2381, 0.7217], ["O", 0.6361, 0.7162, 0.9083], ["O", 0.9093, 0.1351, 0.8338], ["O", 0.4227, 0.904, 0.7749], ["Sc", 0.5656, 0.7193, 0.8161], ["O", 0.5966, 0.1479, 0.8506], ["O", 0.719, 0.7231, 0.8479], ["O", 0.3751, 0.066, 0.7231], ["Ta", 0.096, 0.1499, 0.8113], ["Ta", 0.3175, 0.9837, 0.9327], ["O", 0.4133, 0.4061, 0.8951], ["Ta", 0.8621, 0.5394, 0.9294], ["Ta", 0.0287, 0.8449, 0.7941], ["O", 0.8678, 0.6077, 0.7964], ["Sc", 0.5869, 0.3971, 0.7004], ["O", 0.8138, 0.3425, 0.914], ["O", 0.8337, 0.3821, 0.8221], ["O", 0.5073, 0.0095, 0.9624], ["O", 0.5079, 0.4918, 0.6666], ["Ta", 0.2204, 0.0203, 0.6988], ["O", 0.3255, 0.6642, 0.963], ["O", 0.3214, 0.7775, 0.7193], ["Sc", 0.2455, 0.4342, 0.8709], ["O", 0.8111, 0.1638, 0.9631], ["O", 0.5896, 0.2795, 0.7844], ["O", 0.9882, 0.4986, 0.9628], ["O", 0.5379, 0.701, 0.7114], ["O", 0.4438, 0.4164, 0.7273], ["O", 0.9808, 0.5061, 0.6649], ["O", 0.67, 0.3354, 0.9618], ["O", 0.62, 0.4396, 0.8464], ["O", 0.1517, 0.8269, 0.6657], ["O", 0.3184, 0.5936, 0.9084], ["O", 0.3328, 0.1514, 0.6652], ["Sc", 0.4863, 0.7622, 0.9308], ["O", 0.3996, 0.6474, 0.7847], ["O", 0.1948, 0.9471, 0.9012], ["O", 0.8484, 0.1902, 0.6656], ["O", 0.4448, 0.581, 0.852], ["O", 0.2518, 0.3181, 0.7851], ["Ta", 0.8452, 0.3301, 0.6986], ["O", 0.3525, 0.6655, 0.6658], ["Ta", 0.2827, 0.7251, 0.7625], ["Ta", 0.3809, 0.4727, 0.764], ["O", 0.0556, 0.8351, 0.7158], ["O", 0.6867, 0.865, 0.7851], ["O", 0.0587, 0.7386, 0.8357], ["O", 0.6597, 0.8464, 0.6643], ["O", 0.7259, 0.1255, 0.7751], ["Ta", 0.6785, 0.4511, 0.8055], ["O", 0.1963, 0.2678, 0.8438], ["O", 0.1263, 0.5503, 0.7876], ["O", 0.2688, 0.5188, 0.7364], ["O", 0.6695, 0.8276, 0.9611], ["Ta", 0.8032, 0.0051, 0.7579], ["O", 0.1874, 0.849, 0.9629], ["O", 0.0845, 0.35, 0.904], ["O", 0.1621, 0.1399, 0.715], ["Sc", 0.7401, 0.7633, 0.6963], ["Ta", 0.8326, 0.8337, 0.9303], ["Ta", 0.1477, 0.4903, 0.9323], ["O", 0.3796, 0.8638, 0.9103], ["Sc", 0.5449, 0.1064, 0.7543], ["O", 0.6863, 0.3429, 0.6653], ["Ta", 0.0206, 0.5527, 0.8201], ["Sc", 0.9981, 0.1407, 0.6937], ["O", 0.8292, 0.6509, 0.9629], ["Ta", 0.6834, 0.1713, 0.9333], ["Sc", 0.4851, 0.3469, 0.9317]]}, "definitions": "The barrier for holes is the channel's valence edge less the insulator's, and that for electrons is the insulator's conduction edge less the channel's. By our own rule, the glass's valence edge passes over one filled level for every 20 anions, which in oxides usually puts it 0.2 to 0.7 eV under the highest, and with nitrogen can put it further. Its conduction edge passes over up to as many empty levels that are spread over fewer than ten atoms.", "run_times": ["r²SCAN and HSE06 on the channel's crystal (8 atoms): 8 s on 16 vCPUs (Intel Xeon).", "melt, quench and vibrations of the glass with PET-MAD, 6 runs (99 atoms): 2,067 to 2,148 s each on 4 vCPUs (AMD EPYC).", "r²SCAN relaxation of the glass in the DFT code, 6 runs (99 atoms): 135 to 538 s each on 16 vCPUs (AMD EPYC, Intel Xeon).", "levels of the glass in the DFT code, once with HSE06 and twice with dielectric-dependent PBE0, 6 runs (99 atoms): 218 to 419 s each on 16 vCPUs (AMD EPYC).", "melt and quench of the insulator on the channel with PET-MAD, 10 runs (273 atoms): 641 to 1,778 s each on 16 vCPUs (AMD EPYC, Intel Xeon).", "r²SCAN relaxation of the stack in the DFT code, 10 runs (369 atoms): 207 to 399 s each on 16 vCPUs (AMD EPYC, Intel Xeon)."]}